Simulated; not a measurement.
{"material": "LaPdGa6", "space_group": "P4/mmm (123)", "method": "Plane-wave PAW DFT in our DFT code, on a perfect, fully ordered crystal, which may really be disordered, or stable only at another pressure or temperature. The main method, r²SCAN, relaxed it at 0 K within its space group, and searched its primitive cell for a lower electronic or magnetic state. Its Fermi surface is in r²SCAN, PBEsol, LAK (the meta-GGA of Lebeda, Aschebrock and Kümmel), HSE06 and r²SCAN with spin–orbit coupling, all from that structure and any moments, with no further search. Spin–orbit coupling is left out unless it's named. The interpolated bands were cut into sheets at a row of energies, for a thermal mean at 295 K, and Chambers's formula was summed over the electrons' semiclassical orbits on them, without magnetic breakdown. Except in any section on phonons, the scattering isn't calculated. Every state is assumed to have either the same mean free path λ or the same relaxation time, whose size then cancels from the weak-field Hall coefficient. In r²SCAN, PBEsol, LAK, HSE06 and r²SCAN with spin–orbit coupling the sheets are the program's coarser ones, since the run with the usual ones failed. The Hall tensors for assumed scattering in r²SCAN, PBEsol, LAK, HSE06 and r²SCAN with spin–orbit coupling, at 295 K, and any bands' parts of them, come instead from further runs, in which our own code summed the weak-field limit of Chambers's formula over the sheets' triangles, with no orbits. Those sheets were cut at the usual accuracy, though in PBEsol, LAK, HSE06 and r²SCAN with spin–orbit coupling without the program's optional refinement.", "definitions": "The Hall tensor R is that of E = (R B) × J, and is negative for electrons. Its mean is a third of its trace. The Hall density is 1/|eR|, from that mean, and counts the carriers only for a single round pocket. ρλ is the resistivity times an equal path, and its mean is that of the mean conductivity. The Hall mobility is the size of the mean R over the mean resistivity, so in an anisotropic metal it mixes directions. It's left out where the anisotropy is extreme, or puts it above the mobility for every choice of axes. The ballistic conductance is per area of the named plane. x lies along a, y in the plane of a and b, and z at right angles to both.", "tests": "Our tests, as shares of a Hall tensor's largest component (or of 0.5e-10 m³/C, if that is more), for assumed scattering: in the main method, finer meshes and sheets moved about 4,000 metals' tensors at 0 K by a median 0.3%, about one in 100 by over 10%, and the worst by 56%. Our own sum over the triangles stands in for the orbits where the usual sheets failed, where ρλ differs over tenfold between directions, or where the tensors at 0 and 295 K lie very far apart. In PBEsol, VASP with BoltzTraP2 repeated 131 cells of up to 8 atoms within a median 2.5% for equal paths and 5% for equal times, though a tenth were over about 20% off, and the worst 73%. The finer settings moved the mean transverse magnetoresistance at 100 T nm by a median 0.3% of itself and up to 20%, where it's over 0.001%. HSE06's k-mesh is twice as coarse as the others', and neither it nor the phonons' meshes were tested.", "lab_check": "Our Hall coefficients missed their lab check, which was fixed beforehand for equal paths. In 15 nonmagnetic compounds at room temperature, two of them silicides and none an aluminide, the main method's differed from the measured ones by a median 59%, with one sign wrong, and 5 of 14 elements' signs were wrong too. For equal times the compounds' differed by 57%, with no sign wrong. With the phonons' own scattering they differed by 39%, with no sign wrong, in the 14 that gave a value. Most of the measurements are of films or were read off figures, and three doubtful ones were left out. Other studies of three of our worst misses, which we looked for only afterwards, differ from those used by up to tenfold and lie nearer to ours, so these figures may overstate our errors up to twofold.", "doubts": ["Some of these results are doubtful; see the notes after them."], "with_the_phonons'_scattering": "Its phonons weren't calculated, so its stability is unchecked too.", "Hall_coefficient_at_295_K_for_assumed_scattering_1e-10_m3_C": {"r²SCAN": {"equal_mean_free_paths": {"field along a": 8.16, "field along c": 3.15, "mean": 6.49}, "equal_relaxation_times": {"field along a": 4.6, "field along c": 2.12, "mean": 3.77}}, "PBEsol": {"equal_mean_free_paths": {"field along a": 7.26, "field along c": 1.17, "mean": 5.23}, "equal_relaxation_times": {"field along a": 4.64, "field along c": 0.03, "mean": 3.1}}, "LAK": {"equal_mean_free_paths": {"field along a": 8.95, "field along c": 4.47, "mean": 7.45}, "equal_relaxation_times": {"field along a": 4.08, "field along c": 2.35, "mean": 3.5}}, "HSE06": {"equal_mean_free_paths": {"field along a": 8.02, "field along c": 4.82, "mean": 6.96}, "equal_relaxation_times": {"field along a": 3.72, "field along c": 2.3, "mean": 3.24}}, "r²SCAN with spin–orbit coupling": {"equal_mean_free_paths": {"field along a": 8.34, "field along c": 3.41, "mean": 6.7}, "equal_relaxation_times": {"field along a": 4.49, "field along c": 1.96, "mean": 3.64}}}, "its_mean_for_equal_paths": {"sign": "All 5 methods with a value have it positive, though they share that assumption.", "range_across_methods_1e-10_m3_C": 2.22, "as_percent_of_their_mean_size": 34.0}, "from_that_mean": {"r²SCAN": {"sign": "as of holes", "Hall_density_1e22_per_cm3": 0.961, "Hall_density_per_atom": 0.182, "Hall_mobility_for_each_nm_of_path_cm2_V_s": 3.72}, "PBEsol": {"sign": "as of holes", "Hall_density_1e22_per_cm3": 1.19, "Hall_density_per_atom": 0.226, "Hall_mobility_for_each_nm_of_path_cm2_V_s": 3.12}, "LAK": {"sign": "as of holes", "Hall_density_1e22_per_cm3": 0.837, "Hall_density_per_atom": 0.159, "Hall_mobility_for_each_nm_of_path_cm2_V_s": 4.09}, "HSE06": {"sign": "as of holes", "Hall_density_1e22_per_cm3": 0.897, "Hall_density_per_atom": 0.17, "Hall_mobility_for_each_nm_of_path_cm2_V_s": 3.83}, "r²SCAN with spin–orbit coupling": {"sign": "as of holes", "Hall_density_1e22_per_cm3": 0.932, "Hall_density_per_atom": 0.177, "Hall_mobility_for_each_nm_of_path_cm2_V_s": 3.76}}, "by_band_in_r²SCAN_for_equal_paths": {"about": "The bands near the Fermi level, upwards in energy, but for those with next to no part. Two that a screw axis sticks together on a face of the zone count as one.", "bands": [{"percent_of_the_conductivity": 3.3, "part_of_the_mean_Hall_coefficient_1e-10_m3_C": 1.45}, {"percent_of_the_conductivity": 42.6, "part_of_the_mean_Hall_coefficient_1e-10_m3_C": 9.4}, {"percent_of_the_conductivity": 54.0, "part_of_the_mean_Hall_coefficient_1e-10_m3_C": -4.24}, {"percent_of_the_conductivity": 0.2, "part_of_the_mean_Hall_coefficient_1e-10_m3_C": -0.123}]}, "magnetoresistance": {"about": "The rise of the resistivity in a field, in % and to no finer than 0.001, for equal paths. It depends only on the field times the path. A mean is over fields and currents along x, y and z. These values have no lab check.", "transverse_mean": {"r²SCAN": {"100 T nm": 4.3, "1000 T nm": 88.0}, "PBEsol": {"100 T nm": 4.7, "1000 T nm": 91.0}, "LAK": {"100 T nm": 4.2, "1000 T nm": 89.0}, "HSE06": {"100 T nm": 4.2, "1000 T nm": 87.0}, "r²SCAN with spin–orbit coupling": {"100 T nm": 4.0, "1000 T nm": 87.0}}, "longitudinal_mean": {"r²SCAN": {"100 T nm": 2.1, "1000 T nm": 27.0}, "PBEsol": {"100 T nm": 2.3, "1000 T nm": 27.0}, "LAK": {"100 T nm": 2.1, "1000 T nm": 27.0}, "HSE06": {"100 T nm": 2.0, "1000 T nm": 24.0}, "r²SCAN with spin–orbit coupling": {"100 T nm": 1.9, "1000 T nm": 26.0}}, "in_r²SCAN_at_100_T_nm": {"field along x": {"current along x": 1.8, "current along y": 3.4, "current along z": 5.3}, "field along y": {"current along x": 3.4, "current along y": 1.8, "current along z": 5.3}, "field along z": {"current along x": 4.3, "current along y": 4.3, "current along z": 2.8}}}, "Fermi_surface": {"r²SCAN": {"rho_lambda_1e-16_ohm_m2": {"along a": 14.3, "along c": 31.1, "mean": 17.5}, "mean_speed_1e5_m_s": 8.03, "ballistic_conductance_1e15_S_m2": {"(001)": 0.281, "(100)": 0.488, "(110)": 0.468, "(101)": 0.459, "(111)": 0.453}}, "PBEsol": {"rho_lambda_1e-16_ohm_m2": {"along a": 13.9, "along c": 29.0, "mean": 16.8}, "mean_speed_1e5_m_s": 7.44, "ballistic_conductance_1e15_S_m2": {"(001)": 0.302, "(100)": 0.504, "(110)": 0.488, "(101)": 0.475, "(111)": 0.472}}, "LAK": {"rho_lambda_1e-16_ohm_m2": {"along a": 14.9, "along c": 33.0, "mean": 18.2}, "mean_speed_1e5_m_s": 8.46, "ballistic_conductance_1e15_S_m2": {"(001)": 0.264, "(100)": 0.472, "(110)": 0.445, "(101)": 0.444, "(111)": 0.431}}, "HSE06": {"rho_lambda_1e-16_ohm_m2": {"along a": 14.6, "along c": 35.1, "mean": 18.2}, "mean_speed_1e5_m_s": 9.3, "ballistic_conductance_1e15_S_m2": {"(001)": 0.257, "(100)": 0.477, "(110)": 0.451, "(101)": 0.444, "(111)": 0.436}}, "r²SCAN with spin–orbit coupling": {"rho_lambda_1e-16_ohm_m2": {"along a": 14.6, "along c": 31.9, "mean": 17.8}, "mean_speed_1e5_m_s": 7.92, "ballistic_conductance_1e15_S_m2": {"(001)": 0.276, "(100)": 0.48, "(110)": 0.459, "(101)": 0.45, "(111)": 0.444}}}, "at_0_K": {"Hall_coefficient_1e-10_m3_C": {"r²SCAN": {"equal_mean_free_paths": {"field along a": 9.22, "field along c": 4.46, "mean": 7.63}, "equal_relaxation_times": {"field along a": 4.67, "field along c": 2.89, "mean": 4.08}}}, "largest_change_of_a_component_with_finer_meshes_and_sheets_in_r²SCAN": {"equal_mean_free_paths": {"1e-10_m3_C": 0.017, "percent_of_the_largest_component": 0.2}, "equal_relaxation_times": {"1e-10_m3_C": 0.015, "percent_of_the_largest_component": 0.3}}}, "copper_calculated_likewise": {"Hall_coefficient_at_295_K_1e-10_m3_C": {"with_the_phonons'_scattering": {"r²SCAN": -0.399, "PBEsol": -0.389, "RPBE": -0.477}, "equal_mean_free_paths": {"r²SCAN": -0.357, "PBEsol": -0.358, "LAK": -0.35, "HSE06": -0.375}, "equal_relaxation_times": {"r²SCAN": -0.452, "PBEsol": -0.453, "LAK": -0.444, "HSE06": -0.472}}, "transverse_magnetoresistance_at_100_T_nm_percent": {"r²SCAN": 0.027, "PBEsol": 0.027, "LAK": 0.027, "HSE06": 0.028}}, "structure_in_r²SCAN": {"conventional_cell": {"lengths_A": [4.3918, 4.3918, 7.8723], "angles_deg": [90.0, 90.0, 90.0]}, "primitive_vectors_A": [[4.3918, 0.0, 0.0], [0.0, 4.3918, 0.0], [0.0, 0.0, 7.8723]], "fractional_sites": [["La", 0.0, 0.0, 0.0], ["Pd", 0.0, 0.0, 0.5], ["Ga", 0.5, 0.5, 0.1538], ["Ga", 0.5, 0.5, 0.8462], ["Ga", 0.0, 0.5, 0.33], ["Ga", 0.5, 0.0, 0.33], ["Ga", 0.0, 0.5, 0.67], ["Ga", 0.5, 0.0, 0.67]]}, "notes_on_the_results": {"doubts": ["In r²SCAN its ρλ differs 2.2-fold between directions, so a polycrystal's Hall coefficient can lie far from this mean."]}, "run_times": ["r²SCAN relaxation of the crystal, with a search for lower electronic states, in our DFT code (8 atoms): 47 s on 32 vCPUs (AMD EPYC).", "r²SCAN Fermi sheets at 295 K, with their orbits in a magnetic field, in our DFT code, in which at least one calculation stopped for want of memory: 57 s on 16 vCPUs (Intel Xeon).", "r²SCAN Fermi sheets at 295 K, with their orbits in a magnetic field, in our DFT code (8 atoms): 44 s on 16 vCPUs (Intel Xeon).", "r²SCAN Fermi sheets at 0 K, with their orbits in a magnetic field, in our DFT code, 2 runs (8 atoms): 18 to 75 s each on 16 vCPUs (AMD EPYC, Intel Xeon).", "PBEsol Fermi sheets at 295 K, with their orbits in a magnetic field, in our DFT code, in which at least one calculation stopped for want of memory: 31 s on 16 vCPUs (AMD EPYC).", "PBEsol Fermi sheets at 295 K, with their orbits in a magnetic field, in our DFT code (8 atoms): 68 s on 16 vCPUs (AMD EPYC).", "LAK Fermi sheets at 295 K, with their orbits in a magnetic field, in our DFT code, in which at least one calculation stopped for want of memory: 129 s on 16 vCPUs (Intel Xeon).", "LAK Fermi sheets at 295 K, with their orbits in a magnetic field, in our DFT code (8 atoms): 35 s on 16 vCPUs (AMD EPYC).", "HSE06 Fermi sheets at 295 K, with their orbits in a magnetic field, in our DFT code, in which at least one calculation stopped for want of memory: 151 s on 16 vCPUs (Intel Xeon).", "HSE06 Fermi sheets at 295 K, with their orbits in a magnetic field, in our DFT code (8 atoms): 35 s on 16 vCPUs (AMD EPYC).", "r²SCAN with spin–orbit coupling Fermi sheets at 295 K, with their orbits in a magnetic field, in our DFT code, in which at least one calculation stopped for want of memory: 151 s on 16 vCPUs (Intel Xeon).", "r²SCAN with spin–orbit coupling Fermi sheets at 295 K, with their orbits in a magnetic field, in our DFT code (8 atoms): 97 s on 16 vCPUs (Intel Xeon).", "r²SCAN Fermi sheets at 295 K, for the sum over their triangles, in our DFT code (8 atoms): 214 s on 16 vCPUs (Intel Xeon).", "PBEsol Fermi sheets at 295 K, for the sum over their triangles, in our DFT code (8 atoms): 62 s on 16 vCPUs (AMD EPYC).", "LAK Fermi sheets at 295 K, for the sum over their triangles, in our DFT code (8 atoms): 55 s on 16 vCPUs (Intel Xeon).", "HSE06 Fermi sheets at 295 K, for the sum over their triangles, in our DFT code (8 atoms): 47 s on 16 vCPUs (AMD EPYC).", "r²SCAN with spin–orbit coupling Fermi sheets at 295 K, for the sum over their triangles, in our DFT code (8 atoms): 71 s on 16 vCPUs (AMD EPYC)."]}